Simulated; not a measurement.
{"formula": "ZnGeAs2", "space_group": "I-42d", "property": "point defect", "of": {"defect": "As vacancy"}, "method": {"name": "HSE06 supercell at one k-point, with the atoms held where r²SCAN left them after a search in PBEsol, and corrected for its size", "program": "VASP 6.6.1, with our DFT code for the band gap and the permittivities, our DFT code for the step to the valence-band top, and pydefect 0.10.1 for the correction", "known_error": "Seven anion vacancies' levels were 0.5 eV from measured ones on average. Any check of this hybrid's levels against measurement, here or in the notes, used r²SCAN's step from the supercell's highest filled level to the valence-band top. None was repeated with the hybrid's own step, which is used here. That step is calculated in our DFT code, and is taken to be the same in VASP."}, "notes": ["Charges from +3 to −1 were calculated, in a supercell of 48 atoms whose images lie 10.6 Å apart. There, at one k-point, VASP relaxed twelve defect structures with PBEsol, and then, with r²SCAN, the best at each charge that the defect held. A relaxation stops, often at its first step in the second functional, once it is predicted to gain under 4 meV more in the first or 8 meV in the second, and that gain is counted. One that runs out of steps may have up to 50 meV left. The size correction (after Kumagai and Oba) uses a static permittivity of 15.0 to 15.5 by axis."], "caution": "Some of these results are doubtful; see the notes after them.", "values": {"host_band_gap_eV": 1.03, "stable_charges": [1, 0, -1], "transition_levels": [{"charges": "+1/0", "above_valence_band_eV": null, "below_conduction_band_eV": null}, {"charges": "0/-1", "above_valence_band_eV": null, "below_conduction_band_eV": null}]}, "structure": {"cell": {"a": 5.672, "c": 11.203}, "sites": [["Zn", "4a", 0, 0, 0], ["Ge", "4b", 0, 0, 0.5], ["As", "8d", 0.2509, 0.25, 0.125]], "relaxed_in": "r²SCAN", "starting_structure": "a measured one from the Crystallography Open Database"}, "ground_state": {"method": "r²SCAN", "program": "our DFT code", "energy_above_hull_meV_per_atom": 0, "magnetic_order": "none"}, "notes_on_the_results": {"notes": ["VASP then ran HSE06 on three of the defect's structures and on the perfect cell, with the atoms held. Those are the states that were stable in r²SCAN or might become so, and the hybrid hasn't tested any other charge. The valence-band top is the perfect cell's highest level, moved by HSE06's own step from its k-point to the true top, and the gap of 1.0 eV is HSE06's by our DFT code. The step from the perfect cell's highest filled level to the valence-band top is 0.32 eV, by two HSE06 runs in our DFT code on r²SCAN's structures: the perfect supercell at its one k-point, and the crystal's own cell on a k-mesh. Having only one k-point shifts that level, usually downwards through the exact exchange, and counting the step from it cancels that error.", "A carrier that is widely spread in r²SCAN isn't shown to be localised in the hybrid. In so small a cell its exchange with itself and the size correction then make its level too deep, so that isn't settled. In our tests such acceptors came out 0.15 to 0.35 eV deeper than measured.", "As the Fermi level rises through the gap, the defect's charge goes from +1 to 0, then −1. (+1/0) isn't settled, and came out 0.17 eV above the valence-band top and 0.87 eV below the conduction-band bottom. (0/−1) isn't settled, and came out 0.45 eV above the valence-band top and 0.58 eV below the conduction-band bottom.", "Counting from the valence-band top, the study from r²SCAN's energies, in the same gap, has (0/−1) at 0.26 eV.", "At a charge of +1, its 2 nearest Ge (at first 2.44 Å away) move about 0.25 Å inwards, and its 2 nearest Zn (at first 2.45 Å away) move about 0.35 Å outwards. At a charge of 0, with one unpaired electron and 57% of the atoms' spin on two Ge and two As, its 2 nearest Ge (at first 2.44 Å away) move about 0.3 Å inwards, and its 2 nearest Zn (at first 2.45 Å away) move about 0.35 Å outwards. At a charge of −1, its 2 nearest Ge (at first 2.44 Å away) move about 0.4 Å inwards, and its 2 nearest Zn (at first 2.45 Å away) move about 0.3 Å outwards.", "The remaining notes are on the crystal's structure and ground state.", "Only estimates put some other structures of this formula higher, so one may still be lower. They rest partly on a stored DFT result in our DFT code's r²SCAN+rVV10, shifted by a fit to the scale of our DFT code's r²SCAN, and partly on a structure that a learned potential relaxed, and DFT didn't.", "At its size, the gap in r²SCAN is typically 20 to 40% too narrow, by our tests, and can be under half the real one."]}, "run_times": {"this_property": ["Our DFT code, r²SCAN single point (8 atoms, 75 k-points): 9 s on 4 vCPUs (AMD EPYC).", "Our DFT code, HSE06 single point with band energies (8 atoms, 75 k-points, bands at 2 k-points): 41 s on 16 vCPUs (AMD EPYC).", "Our DFT code, r²SCAN single point with band energies (8 atoms, 5×5×5 k-mesh, bands at 4 k-points): 22 s on 4 vCPUs (AMD EPYC).", "Our DFT code, r²SCAN DFPT Γ-point phonons, permittivity and Born charges with their ground state (8 atoms, 200 k-points, 4,320-point k-mesh for the field's response in a reduced basis): 29 min on 32 vCPUs (Intel Xeon).", "pydefect, finite-size charge corrections, 13 runs: 2 to 3 s each on 4 vCPUs (AMD EPYC), summing to 31 s.", "Its runs, timed or not, include those on the perfect crystal, and the semilocal search for the defect's structures."]}}